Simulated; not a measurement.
{"formula": "Cd2B2O5", "space_group": "P-1", "property": "doping limits", "method": {"name": "r²SCAN supercells of the charged native defects, at one k-point, corrected for their size, and set against HSE06's band edges", "program": "VASP 6.6.1, with our DFT code for the band edges and the permittivity, and pydefect 0.10.1 for the correction", "known_error": "Where two crystals' limits differed by 0.75 eV or more, the one with the lower value had reached the higher measured carrier density in 26 of 26 p-type pairs, mostly against three oxides, and 36 of 47 n-type ones, and in wide gaps the limits can be too hopeful by 0.7 eV or more."}, "notes": ["A limit is the Fermi level at which the first of these native defects costs nothing, and says nothing of whether a dopant dissolves or is shallow.", "The remaining notes are on the crystal's structure and ground state.", "The gap in r²SCAN is typically 20 to 30% too narrow, by our tests."], "caution": "Some of these results are doubtful; see the notes after them.", "structure": {"cell": {"a": 3.45, "b": 6.372, "c": 9.965, "alpha": 105.72, "beta": 90.78, "gamma": 91.82}, "sites": [["Cd", "2i", 0.2257, 0.3473, 0.0924], ["Cd", "2i", 0.2495, 0.7764, 0.6255], ["B", "2i", 0.3227, 0.8745, 0.1813], ["B", "2i", 0.3284, 0.3274, 0.656], ["O", "2i", 0.2007, 0.0802, 0.1981], ["O", "2i", 0.2569, 0.2922, 0.5177], ["O", "2i", 0.2713, 0.705, 0.0645], ["O", "2i", 0.2737, 0.524, 0.7495], ["O", "2i", 0.4767, 0.1527, 0.6999]], "relaxed_in": "r²SCAN", "starting_structure": "a measured one from the Crystallography Open Database"}, "values": {"host_band_gap_eV": 4.36, "p_type_limit_above_valence_band_eV": 0.8, "n_type_limit_below_conduction_band_eV": 0.32, "growth_for_these_limits": "the best for each doping", "are_only_lower_bounds": true}, "ground_state": {"method": "r²SCAN", "program": "our DFT code", "energy_above_hull_meV_per_atom": 0, "magnetic_order": "none"}, "notes_on_the_results": {"notes": ["The limits are from vacancies of Cd, B and O; the vacancy of a whole B₂O₅ ion; interstitial Cd, B and O; the antisites O on Cd, O on B, Cd on O and B on O. Of the sites of O, only three were calculated. Net charges are in brackets, with any spin. With its electrons paired, each is taken at its usual charges, or, if it has none, at growing charges of both signs, up to one that is too great for it, and beyond 4 only as far as its ions' full charges lead. Unpaired electrons are tried where one of those states has a level for them. A listed state needn't be the defect's stable one anywhere in the gap, and at a high charge may include carriers that the host traps beside it. No molecular ion was calculated as an interstitial. The supercell has 90 atoms, and its images lie 9.5 Å apart. There, at one mean-value k-point, away from Γ, VASP relaxed 110 defect structures with PBEsol, and then, with r²SCAN, each defect's best at each charge that it held. A relaxation stops, often at its first step in the second functional, once it is predicted to gain under 4 meV more in the first or 8 meV in the second, and that gain is counted. One that runs out of steps may have up to 50 meV left. The size correction (after Kumagai and Oba) uses a static permittivity of 7.3 to 11.0 by axis.", "Aligned by the mean electrostatic potential, HSE06's valence-band top lies 0.82 eV below r²SCAN's, and its conduction-band bottom 0.38 eV above r²SCAN's, whose gap is 3.16 eV with the supercell's settings. The chemical potentials are bounded by the crystal's competing phases, calculated in our DFT code with r²SCAN at 0 K, and by O₂ at 1000 K and 1 bar, with free energies from CODATA and the NIST-JANAF tables. Any lower form of its own formula is ignored.", "p-type limit: 0.80 eV, counted from the valence-band top into the gap. With the Fermi level there, the B₂O₅ vacancy (4+) costs nothing. This is in the growth that favours p-type doping most, with chemical potentials, counted from the elements at 0 K, of −1.58 eV for Cd, −4.91 eV for B and −1.10 eV for O, in equilibrium with O₂ gas at 1000 K and 1 bar and solid CdB₄O₇ from the Materials Project.", "In that growth, with the Fermi level at the valence-band top, the formation energies, in the order in which the donors would pin it, are −3.19 eV for the B₂O₅ vacancy (4+), −1.52 eV for interstitial Cd (2+), −2.14 eV for interstitial B (3+), −1.91 eV for Cd on O (4+), −0.93 eV for the O vacancy (2+), −0.82 eV for the B₂O₅ vacancy (3+, spin 1/2), −0.75 eV for B on O (5+), −0.31 eV for Cd on O (3+, spin 1/2), 0.81 eV for B on O (4+, spin 1/2), 1.83 eV for B on O (3+), 1.29 eV for Cd on O (2+), 1.84 eV for interstitial Cd (+, spin 1/2), 4.52 eV for B on O (2+, spin 1/2), 3.89 eV for O on B (+), 6.03 eV for O on Cd (+, spin 1/2) and 7.75 eV for B on O (+). Around the B₂O₅ vacancy (4+), its 2 nearest Cd (at first 2.86 to 2.93 Å away) move by 0.3 to 0.5 Å outwards, and its 2 nearest B (at first 3.07 Å away) move about 0.2 Å inwards, counted from where the ion's middle was.", "n-type limit: 0.32 eV, counted from the conduction-band bottom into the gap. With the Fermi level there, interstitial O (2−) costs nothing. This is in the growth that favours n-type doping most, with chemical potentials, counted from the elements at 0 K, of 0.00 eV for Cd, −2.54 eV for B and −2.68 eV for O, in equilibrium with elemental Cd and solid CdB₄O₇ from the Materials Project.", "In that growth, with the Fermi level at the conduction-band bottom, the formation energies, in the order in which the acceptors would pin it, are −0.64 eV for interstitial O (2−), 0.12 eV for the Cd vacancy (2−), 1.11 eV for O on Cd (4−), 1.79 eV for the B vacancy (3−), 2.47 eV for O on Cd (3−, spin 1/2), 2.64 eV for the B vacancy (2−, spin 1/2), 7.81 eV for Cd on O (4−), 4.10 eV for O on Cd (2−), 2.10 eV for interstitial O (−, spin 1/2), 6.86 eV for B on O (3−), 4.89 eV for Cd on O (2−), 6.99 eV for B on O (2−, spin 1/2), 3.79 eV for the Cd vacancy (−, spin 1/2), 5.32 eV for Cd on O (−, spin 1/2), 6.32 eV for O on B (−), 6.52 eV for O on Cd (−, spin 1/2) and 6.54 eV for B on O (−). Where a defect costs more at a greater charge, by these energies it never takes that charge with the Fermi level in the gap. For O on B (3−) and a lower form of Cd on O (4−) there is only a rough estimate from PBEsol, by which each would pin the Fermi level later. Interstitial O (2−) has 3 B at 1.53 to 1.61 Å, and one O atom has moved 1.0 Å away from it.", "HSE06 often falls short in a gap this wide. DD-RSH-CAM, a hybrid whose exact exchange follows the crystal's screening in r²SCAN, puts the band edges 6.3 eV apart, by our DFT code and without spin–orbit coupling. In oxides that is often 0.5 eV or more too wide. With its edges in place of HSE06's, the same defects would give a p-type limit of 2.22 eV and an n-type limit of 0.81 eV. In our tests on four oxides and nitrides, published n-type limits lay within about 0.2 eV of DD-RSH-CAM's, and three p-type ones between the two hybrids'.", "O on Cd (2+), O on B (3+) and O on B (2+) are left out, since each doesn't hold that charge here, and takes electrons from the valence band or from distant atoms. O on B (5−), O on B (4−) and Cd on O (3−) are left out, since each doesn't hold that charge here, and gives electrons to the conduction band or to distant atoms. Whether a defect holds a charge was tested only in PBEsol or r²SCAN, so a state that is left out might be held with the Fermi level between r²SCAN's band edge and HSE06's. Both limits lie beyond r²SCAN's own band edges, so such a state could pin the Fermi level sooner. A hole or an electron in a wide orbital that is made of a band's own states is taken to move with that band's edge from r²SCAN to HSE06. The formation energies above include that change, which is 0.82 eV for O on Cd (+, spin 1/2) and 0.82 eV for the Cd vacancy (−, spin 1/2).", "A self-trapped hole in the perfect crystal, which isn't counted here, costs nothing with the Fermi level 0.81 eV above the valence-band top, so by this method it pins the Fermi level there first."]}, "run_times": {"this_property": ["Our DFT code, r²SCAN single point (18 atoms, 48 k-points): 14 s on 4 vCPUs (Intel Xeon 6975P-C).", "Our DFT code, HSE06 single point with band energies (18 atoms, 30 k-points, bands at 1 k-point): 91 s on 16 vCPUs (Intel Xeon).", "Our DFT code, r²SCAN single point with band energies (18 atoms, 96 k-points, bands at 4 k-points): 32 s on 4 vCPUs (Intel Xeon 6975P-C).", "Our DFT code, r²SCAN DFPT Γ-point phonons, permittivity and Born charges with their ground state (18 atoms, 48 k-points, further k-points of its own for the field's response): 6 s on one H100 GPU.", "pydefect, finite-size charge corrections, 143 runs: 2 to 5 s each on 4 vCPUs, summing to 5.7 min.", "Our DFT code, r²SCAN DFPT permittivity and Born charges with their ground state (18 atoms, 48 k-points, further k-points of its own for the field's response): 27 s on 16 vCPUs (AMD EPYC).", "Our DFT code, RPA@r²SCAN dielectric matrix at one q-point with its ground state (18 atoms, 4 k-points, 879 empty bands, 150 eV screening cutoff): 11 s on 16 vCPUs (AMD EPYC).", "Our DFT code, DD-RSH-CAM single point (18 atoms, 30 k-points): 2.3 min on 16 vCPUs (Intel Xeon).", "Our DFT code, DD-RSH-CAM's screened stand-in single point with band energies (18 atoms, 30 k-points, bands at 1 k-point): 57 s on 16 vCPUs (Intel Xeon).", "Its runs, timed or not, include those on the perfect crystal, and any on an element, but not those behind its hull of competing phases."]}}